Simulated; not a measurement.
{"formula": "BaZn2(AsO4)2", "space_group": "P2_1/c", "property": "point defect", "of": {"defect": "As vacancy", "site_is_one_of": [["As", "4e", 0.0598, 0.0861, 0.7431], ["As", "4e", 0.4476, 0.7007, 0.067]]}, "method": {"name": "DD-RSH-CAM supercell at one k-point, with the atoms held where r²SCAN left them after a search in PBEsol, and corrected for its size", "program": "VASP 6.6.1, with our DFT code for the band gap and the permittivities, and pydefect 0.10.1 for the correction"}, "notes": ["Charges from +3 to −5 were calculated, in a supercell of 104 atoms whose images lie 12.7 Å apart. There, at one mean-value k-point, away from Γ, VASP relaxed 71 defect structures with PBEsol, and then, with r²SCAN, the best at each charge that the defect held. A relaxation stops, often at its first step in the second functional, once it is predicted to gain under 4 meV more in the first or 8 meV in the second, and that gain is counted. One that runs out of steps may have up to 50 meV left. The size correction (after Kumagai and Oba) uses a static permittivity of 7.2 to 7.5 by axis.", "Only the nearest neighbours are listed, so longer bonds may be left out.", "The remaining notes are on the crystal's structure and ground state.", "The gap in r²SCAN is typically 20 to 30% too narrow, by our tests."], "caution": "Some of these results are doubtful; see the notes after them.", "structure": {"cell": {"a": 8.831, "b": 10.027, "c": 9.405, "beta": 91.41}, "sites": [["Ba", "4e", 0.2491, 0.0855, 0.1097], ["Zn", "4e", 0.0804, 0.6857, 0.0568], ["Zn", "4e", 0.4291, 0.0758, 0.7194], ["As", "4e", 0.0598, 0.0861, 0.7431], ["As", "4e", 0.4476, 0.7007, 0.067], ["O", "4e", 0.0093, 0.0638, 0.3076], ["O", "4e", 0.06, 0.1958, 0.6081], ["O", "4e", 0.0547, 0.6308, 0.6226], ["O", "4e", 0.2364, 0.08, 0.8174], ["O", "4e", 0.282, 0.6424, 0.0018], ["O", "4e", 0.4195, 0.1942, 0.5594], ["O", "4e", 0.4383, 0.6381, 0.6206], ["O", "4e", 0.4903, 0.1032, 0.2959]], "relaxed_in": "r²SCAN", "starting_structure": "a measured one from the Crystallography Open Database"}, "values": {"host_band_gap_eV": 7.85, "stable_charges": null, "transition_levels": [{"charges": "+2/0", "above_valence_band_eV": null, "below_conduction_band_eV": null}, {"charges": "0/-1", "above_valence_band_eV": 5.05, "below_conduction_band_eV": 2.8}, {"charges": "-1/-3", "above_valence_band_eV": 5.84, "below_conduction_band_eV": 2.02}, {"charges": "-3/-5", "above_valence_band_eV": 7.5, "below_conduction_band_eV": 0.35}]}, "ground_state": {"method": "r²SCAN", "program": "our DFT code", "energy_above_hull_meV_per_atom": 0, "magnetic_order": "none"}, "notes_on_the_results": {"notes": ["VASP then ran DD-RSH-CAM on ten of the defect's structures and on the perfect cell, with the atoms held. Those are the states that were stable in r²SCAN or might become so, and the hybrid hasn't tested any other charge. The valence-band top is the perfect cell's highest level, moved by r²SCAN's step from its k-point to the true top, and the gap of 7.9 eV is DD-RSH-CAM's by our DFT code. DD-RSH-CAM's share of exact exchange falls from 100% at short range to 35% at long range, which is the inverse of the crystal's electronic permittivity, and is half way between at 0.4 Å.", "At a charge of +1 it was run only without spin, between two states that have spin. So a lower state there may have been missed, and the level that skips it isn't settled.", "As the Fermi level rises through the gap, the defect's charge seems to go from +2 to 0, then −1, then −3, then −5. (+2/0) isn't settled, and came out 3.80 eV above the valence-band top and 4.06 eV below the conduction-band bottom. It takes more than one electron at once (negative U), and there the charge +1 lies 0.40 eV higher. (0/−1) lies 5.05 eV above the valence-band top and 2.80 eV below the conduction-band bottom. (−1/−3) lies 5.84 eV above the valence-band top and 2.02 eV below the conduction-band bottom. It takes more than one electron at once (negative U), and there the charge −2 lies 0.27 eV higher. (−3/−5) lies 7.50 eV above the valence-band top and 0.35 eV below the conduction-band bottom. It takes more than one electron at once, but there the charge −4 lies 0.00 eV higher, so near that a negative U isn't shown.", "Counting from the valence-band top, the study from r²SCAN's energies, in HSE06's gap of 5.2 eV, has (+3/+2) at 0.04 eV; (+2/+1) at 1.76 eV; (+1/0) at 2.43 eV; (0/−1) at 2.91 eV; (−1/−2) unsettled at 3.32 eV; (−2/−3) at 3.99 eV. That puts (+3/+2) 5.15 eV, (+2/+1) 3.44 eV, (+1/0) 2.76 eV, (0/−1) 2.29 eV and (−2/−3) 1.21 eV below HSE06's conduction-band bottom. That study's energy at a charge of −2 isn't plain r²SCAN's, whose self-interaction tends to spread a carrier. The trapped hole's energy is taken from its orbital, as calculated in the same structure without that carrier.", "At a charge of −5, one O atom nearby moves 1.5 Å away from the site, and then has 1 As at 1.81 Å, 1 Zn at 1.92 Å and 1 Ba at 2.66 Å, while 2 other O atoms move 0.9 to 1.4 Å away from the site. At a charge of −3, one Zn atom nearby moves 2.0 Å towards the site, and then has 5 O at 1.96 to 2.39 Å, and two O have formed a bond of 1.49 Å. At a charge of −1, one O atom nearby moves 1.9 Å, into the empty site, and then has 2 O at 1.45 to 1.51 Å, while 2 other O atoms move 1.0 Å. At a charge of 0, with one unpaired electron and 87% of the atoms' spin on one O, one O atom nearby moves 1.6 Å, into the empty site, and then has 2 O at 1.40 to 1.45 Å, while one other O atom moves 0.9 Å. At a charge of +2, with one unpaired electron and 77% of the atoms' spin on two O, one O atom nearby moves 1.8 Å, into the empty site, and then has 1 O at 1.31 Å, while one other O atom moves 1.5 Å towards the site, and 4 atoms have between them formed 2 O–O bonds of 1.30 Å.", "At a charge of +3, DD-RSH-CAM leaves a force of 5.2 eV/Å, net of any in the perfect cell, on an atom of a localised state that misses being stable by 0.21 eV, so that state might gain up to some tenths of an eV by relaxing. With self-interaction taken out, the study in r²SCAN traps a hole 3.99 eV from the valence-band top, at a charge of −2. Methods can differ by half an eV or more on such a carrier, even on one structure.", "At a charge of +3 and −1 at least one starting structure didn't settle, or rearranged the whole cell, and is left out. It didn't settle on every site, so a lower one may have been missed. At a charge of −3 or above, the vacancy's holes can bond the anions around it in many ways. So further starting structures brought those anions together, or moved one towards the empty site. The most promising new structures, if any, were also relaxed in r²SCAN, and count where it finds them clearly lower. A still lower one isn't ruled out. At a charge of −5 the correction for the cell's size is 5.4 eV. It takes the charge as a point, and hasn't been tested here at so high a charge, so what rests on that state is less sure than usual.", "In the study in r²SCAN, the last electron at a charge of −5 is bound hardly more deeply, if at all, than one that traps itself in the perfect crystal, which gains 0.52 eV with its self-interaction avoided. So it may belong or pass to the host, and that charge may not be stable. In our tests on nine oxides of Zn, Cd or main-group metals, DD-RSH-CAM's gap was always wider than the measured one, by 0.7 eV on average. So this gap may be too wide, and levels may lie nearer one edge or both than is given."], "on_the_method": {"known_error": "This sort of defect wasn't checked systematically, but donors' levels deeper than 0.1 eV were 0.4 eV from measured ones on average, and anion vacancies' 0.2 eV."}}, "run_times": {"this_property": ["Our DFT code, r²SCAN DFPT permittivity and Born charges with their ground state (52 atoms, 16 k-points, further k-points of its own for the field's response): 74 s on 16 vCPUs (AMD EPYC).", "Our DFT code, RPA@r²SCAN dielectric matrix at one q-point with its ground state (52 atoms, 1 k-point, 3,473 empty bands, 100 eV screening cutoff): 4.2 min on 16 vCPUs (AMD EPYC).", "Our DFT code, DD-RSH-CAM single point (52 atoms, 8 k-points): 5.3 min on 32 vCPUs (AMD EPYC).", "Our DFT code, r²SCAN single point (52 atoms, 16 k-points): 13 s on 16 vCPUs (AMD EPYC).", "Our DFT code, HSE06 single point (52 atoms, 8 k-points): 4.2 min on 32 vCPUs (AMD EPYC).", "Our DFT code, r²SCAN single point with band energies (52 atoms, 24 k-points, bands at 4 k-points): 19 s on 16 vCPUs (AMD EPYC).", "Our DFT code, r²SCAN DFPT Γ-point phonons, permittivity and Born charges with their ground state (52 atoms, 16 k-points, further k-points of its own for the field's response): 4.8 min on 16 vCPUs (AMD EPYC).", "pydefect, finite-size charge corrections, 94 runs: 1 to 6 s each on 4 vCPUs, summing to 3.6 min.", "Its runs, timed or not, include those on the perfect crystal, and the semilocal search for the defect's structures."]}}